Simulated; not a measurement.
{"formula": "Fe8Ni", "space_group": "I4/mmm", "property": "Bader charges", "method": {"name": "r²SCAN, with Bader's analysis of the density", "program": "our DFT code", "known_error": "In our tests on over 100 crystals, our DFT code's and VASP's mean charges of an element differed by 0.01 e in the median, and by about 0.3 e at most, in perchlorates, where our DFT code's match a calculation with all the electrons."}, "notes": ["Sites are numbered by element in the order of the structure's list, and are given only where an element's atoms differ by 0.05 e or more.", "A Bader charge is not an oxidation state: in a salt it's usually smaller, and in an alloy it also counts how the atoms share the space.", "Our own script averages the atoms' charges, and gives any maximum of the density on a bond between two like atoms of a non-metal or metalloid to those atoms.", "Electrons between the atoms, as in an electride, count as an atom's unless the density has a maximum there.", "The remaining notes are on the crystal's structure and ground state.", "r²SCAN can give a metal moments that are too large, or that the real one lacks, and can choose the wrong order."], "values": {"mean_charges_e": {"Fe": 0.05, "Ni": -0.41}, "charges_of_unlike_sites_e": {"Fe1": 0.1, "Fe2": 0.01}, "mean_basin_volumes_Å3": {"Fe": 11.5, "Ni": 12.4}}, "structure": {"cell": {"a": 8.57, "c": 2.848}, "sites": [["Fe", "8h", 0.3334, 0.3334, 0], ["Fe", "8i", 0.3332, 0, 0], ["Ni", "2a", 0, 0, 0]], "relaxed_in": "r²SCAN", "starting_structure": "a calculated one from the Alexandria database"}, "ground_state": {"method": "r²SCAN", "program": "our DFT code", "energy_above_hull_meV_per_atom": 0, "magnetic_order": "ferromagnetic"}, "run_times": {"this_property": ["Our DFT code, r²SCAN single point with Bader charges (9 atoms, 768 k-points, spin-polarised): 85 s on 4 vCPUs (AMD EPYC)."]}}